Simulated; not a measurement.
{"property": "capture of carriers at a defect's level", "host": "4H-SiC", "formula": "SiC", "space_group": "P6_3mc", "defect": "Be on a site of Si next to vanadium (V, which isn't a vacancy) on a site of Si", "symbol": "Be_Si–V_Si", "level": "(0/-1)", "lies_on": "the hexagonal site of Si and the quasi-cubic site of Si", "series": ["Capture at the levels of Be_Si–V_Si in 4H-SiC", "Capture at the (0/-1) level of Be_Si in 4H-SiC, alone and with a neighbouring defect", "Capture at the (0/-1) level of V_Si in 4H-SiC, alone and with a neighbouring defect"], "method": "Every value is calculated by DFT, and not measured, in our plane-wave PAW DFT code. Each is under its method's name: the screened hybrid HSE06; DD-r²SCAN, which is r²SCAN with a share of 1/ε∞ = 0.151 of unscreened exact exchange; the middle-range hybrid HISS; or plain r²SCAN, whose gap is too narrow. The cell has 160 sites, on r²SCAN's lattice, with a shifted 2×2×2 k-mesh and smooth cutoffs centred on 390 eV (HSE06, DD-r²SCAN, HISS and r²SCAN). Each charge's start came from a search of many sites, shapes and spins in r²SCAN and HSE06, on an earlier build. HSE06 relaxed those starts. To find two states that a downhill path joins, one charge's structure is then given the other charge and relaxed. Each method relaxed both states at those spins, and followed each along the line through the minima, with closed shells kept unpolarised. Lower electronic states were searched for at both minima's structures, and not at the other points. The points take a looser SCF tolerance than the default, which moved a test's energy by under 0.2 meV. Where the carrier leaves its orbital on the defect, the difference of the two curves is extended as a straight line. Levels have Kumagai and Oba's correction (Phys. Rev. B 89, 195205), and count from that method's own band edges. The ions beyond the cell are added, as a second vibration that a point charge displaces, to the relaxation energies, Huang–Rhys factors, light, barriers and cross-sections. Cross-sections follow Alkauskas, Yan and Van de Walle (Phys. Rev. B 90, 075202), on each method's anharmonic curves. All take HSE06's electron–phonon coupling with the bands within 26 meV of the edge, uncorrected for the cell's charge, and a point charge's Sommerfeld factor at HSE06's harmonic mean mass. That analysis is by our own code. There is no spin–orbit coupling, dispersion term, vibrational entropy or narrowing of the gap by vibrations.", "lab_check": {"result": "This kind missed most of the marks that were set before it was compared with measurements. Only its levels passed. The figures are HSE06's, mostly for Si, Ge and GaN, and no gate oxide or silicon nitride was checked.", "levels": "Passed in HSE06 and DD-r²SCAN, and missed in the other two. 55 of 57 were found, and missed by 0.13 eV on average (10% of the gap), and by up to 0.67. DD-r²SCAN's missed by 0.13, HISS's by 0.18 and r²SCAN's by 0.28. Differences within a host missed by 0.14 eV, which is 90% of their mean size, though those over 0.2 eV had the right sign in 93% of pairs. The only three in oxides (Ga₂O₃ and ZnO) were all about 0.4 eV too shallow (34 to 71% of their depth). HSE06's gaps of GaN and AlN are 8% too narrow, and the other hybrids' 5 to 16% too wide. Oxides' gaps may be further off.", "relaxation_energies": "Missed. 20 were too large by 0.17 eV on average (53% of the measured mean), as an offset and not a factor, and the other hybrids' were larger still. In GaN about 0.07 eV of that comes from how the measured ones are defined. Changes within a host were good to 28%, and those over 0.1 eV had the right sign in 96% of pairs. Ten phonon energies were 37% too low, largely as they leave out the ions beyond the cell.", "light": "Missed. All 16 energies were too low, by 0.45 eV on average (17%; DD-r²SCAN's missed by 12% and HISS's by 11%) and by up to 1.3 in ZnO, though changes over 0.2 eV within a host all had the right sign. Ten widths in GaN were within 11% on average, but their order was unreliable.", "cross_sections": "Missed badly. 30 of 44 got a value. The 16 that release under three times their relaxation energy were off by a median factor of 10, and by up to 10⁵. The other 14 were off by a median factor of about 6,000, and by up to 10¹⁰ or more, nearly all too low, as were all 7 at attractive centres.", "barriers": "Missed. The cross-sections' own had a value for only 11, which missed by 0.02 eV on average, or as much as their size. Of the 16 classical barriers on the curves, 8 were under 0.1 eV, and the rest were 0.12 to 2.3 eV. So a high barrier or a small cross-section here doesn't show that the real capture is slow."}, "known_error": "A random sample, of 69 levels of 25 defects, was repeated in HSE06 in a cell about twice as large, at one k-point. In gaps over 2 eV the levels moved by 0.3% of the gap on average, the relaxation energies by 1.5% of their mean and the barriers by 5% of theirs. In narrower gaps those were 1.3%, 7% and 27%, the last mostly in a few cases. Cross-sections typically moved under twofold, but at worst by over 10⁵ (in Ge). By the later, fuller set of those repeats, about one in nine distances between the minima, and one in seven Huang–Rhys factors, moved by 10% or more. Searching 26 crossings in all coordinates changed their barriers by about 20% of their mean, and lowered 5 by over 0.1 eV. In a small cell, VASP's HSE06 repeated 172 sums of the two relaxation energies to 0.3% of their mean in the wider gaps, and to 0.5% in the narrower. In one more it ended in another electronic state, and was 55% higher. A barrier that rests on an extended curve is rough. Searching 61 defects again, with three times the random moves, found a lower state at 7 of their 183 stable charges (4%).", "definitions": "Q is the mass-weighted distance along the straight line from the higher charge's minimum (x = 0) to the lower's (x = 1). A charge's relaxation energy is its energy at the other's structure above its own minimum. Its phonon energy is from the cell's curvature along Q about that minimum, and its Huang–Rhys factor counts the phonons in its relaxation. A barrier on the curves is the least classical energy at which the two states meet, with the carrier at its band's edge. Tunnelling or a crossing off the line can make a real activation energy far lower, and a repulsive centre's field adds to it. Marcus's is (released − λ)²/4λ, for the mean relaxation energy λ, where the two are within twofold. A capture is inverted if it releases more than the final charge's relaxation energy. Light's energies are vertical ones, between the level and that band's edge. They're given where they lie in the gap and both charges keep the carrier on the defect, and don't show that it glows. A width is at half height, for a Gaussian. It takes one vibration along the line for all those in the cell, and so is narrower than they would give wherever soft and stiff ones both take part. A cross-section is for direct capture by many phonons alone, into one final structure, and is the coefficient over √(3kT/m), with the density-of-states mass. It leaves out capture through excited or hydrogen-like states, other vibrations, Auger capture and light, so a real one can be far larger. The carrier is taken to be in its band, though many oxides trap holes by themselves. A host's atom between the sites, with an empty site beside it, has sometimes just swung aside by about 1 Å, with its bonds whole. A small v is a vacancy.", "notes_with_values_in_HSE06_unless_they_name_another_method": ["Some of these results are doubtful; see the notes after them."], "band_gap_eV": {"HSE06": 3.14, "DD-r²SCAN": 3.5, "HISS": 3.68, "r²SCAN": 2.61}, "level_above_valence_band_eV": {"HSE06": 0.58, "DD-r²SCAN": 0.76, "HISS": 0.91, "r²SCAN": 0.29}, "distance_between_the_minima_u½Å": {"HSE06": 1.19, "DD-r²SCAN": 1.25, "HISS": 1.38, "r²SCAN": 1.04}, "longest_move_of_an_atom_Å": {"HSE06": 0.26, "DD-r²SCAN": 0.27, "HISS": 0.31, "r²SCAN": 0.23}, "part_of_each_relaxation_energy_from_ions_beyond_the_cell_eV": 0.09, "states": [{"charge": 0, "net_spin_μB": 1, "structure_in_HSE06": "One Be lies on a 4-fold site of Si, with 4 C at 1.80 to 2.27 Å. One V lies on a 4-fold site of Si, with 4 C at 1.85 to 1.96 Å. Those two atoms are 2.89 Å apart.", "relaxation_is_a_rough_one_from_an_extended_curve_in": "r²SCAN", "relaxation_energy_eV": {"HSE06": 0.48, "DD-r²SCAN": 0.53, "HISS": 0.74, "r²SCAN": 0.29}, "phonon_energy_meV": {"HSE06": 52, "DD-r²SCAN": 53, "HISS": 55, "r²SCAN": 48}, "Huang_Rhys_factor": {"HSE06": 8.2, "DD-r²SCAN": 9.1, "HISS": 13.0, "r²SCAN": 5.0}}, {"charge": -1, "net_spin_μB": 0, "structure_in_HSE06": "One Be lies on a 4-fold site of Si, with 4 C at 1.87 to 2.06 Å. One V lies on a 4-fold site of Si, with 4 C at 1.82 to 1.99 Å. Those two atoms are 3.03 Å apart.", "relaxation_energy_eV": {"HSE06": 0.76, "DD-r²SCAN": 0.82, "HISS": 0.95, "r²SCAN": 0.62}, "phonon_energy_meV": {"HSE06": 74, "DD-r²SCAN": 74, "HISS": 74, "r²SCAN": 74}, "Huang_Rhys_factor": {"HSE06": 9.8, "DD-r²SCAN": 11.0, "HISS": 12.0, "r²SCAN": 8.0}}], "electron_capture": {"reaction": "Be_Si–V_Si(0) + e⁻ → Be_Si–V_Si(-1)", "centre": "neutral", "energy_released_eV": {"HSE06": 2.56, "DD-r²SCAN": 2.74, "HISS": 2.77, "r²SCAN": 2.32}, "Marcus's_barrier_eV": {"HSE06": 1.52, "DD-r²SCAN": 1.57, "HISS": 1.09}, "emitted_light_eV": {"HSE06": 1.8, "DD-r²SCAN": 1.92, "HISS": 1.82, "r²SCAN": 1.69}, "its_width_at_0_K_eV": {"HSE06": 0.53, "DD-r²SCAN": 0.54, "HISS": 0.56, "r²SCAN": 0.51}, "absorbed_light_that_frees_the_carrier_eV": {"HSE06": 3.04, "DD-r²SCAN": 3.27, "HISS": 3.52}, "doubts_on_the_cross_section": "In HSE06 the capture releases over three times its relaxation energy, where one vibration gives far too little, and other routes usually take over.", "direct_multiphonon_cross_section_at_300_K_cm²": {"HSE06": 2.3e-23, "DD-r²SCAN": 2.9e-24, "HISS": 2.6e-23, "r²SCAN": 5.4e-23}, "its_range_among_the_hybrids_in_decades": 1.0, "in_HSE06": {"coupling_eV_per_u½Å": 0.051, "coupling_taken_at": "Be_Si–V_Si(0)", "Sommerfeld_factor_at_300_K": 1.0, "coefficient_at_300_K_cm³_per_s": 4.5e-16, "cross_section_cm²": {"150 K": 7.2e-24, "450 K": 1.3e-22}, "its_activation_energy_near_300_K_eV": 0.08}}, "hole_capture": {"reaction": "Be_Si–V_Si(-1) + h⁺ → Be_Si–V_Si(0)", "centre": "attractive", "energy_released_eV": {"HSE06": 0.58, "DD-r²SCAN": 0.76, "HISS": 0.91, "r²SCAN": 0.29}, "barrier_rests_on_an_extended_curve_in": "HSE06, DD-r²SCAN, HISS and r²SCAN", "barrier_on_the_curves_eV": {"HSE06": 0.0, "DD-r²SCAN": 0.02, "HISS": 0.01, "r²SCAN": 0.0}, "Marcus's_barrier_eV": {"HSE06": 0.0, "DD-r²SCAN": 0.0, "HISS": 0.0}, "emitted_light_eV": {"HSE06": 0.1, "DD-r²SCAN": 0.23, "HISS": 0.16}, "absorbed_light_that_frees_the_carrier_eV": {"HSE06": 1.34, "DD-r²SCAN": 1.59, "HISS": 1.86, "r²SCAN": 0.92}, "doubts_on_the_cross_section": "A value over 2.6e-14 cm² passes what s-wave scattering allows at 300 K, so it only shows that the capture is very fast.", "direct_multiphonon_cross_section_at_300_K_cm²": {"HSE06": 1.1e-12, "DD-r²SCAN": 8.1e-13, "HISS": 1.1e-12, "r²SCAN": 1.2e-12}, "its_range_among_the_hybrids_in_decades": 0.1, "in_HSE06": {"coupling_eV_per_u½Å": 0.13, "coupling_taken_at": "Be_Si–V_Si(0)", "Sommerfeld_factor_at_300_K": 13.0, "coefficient_at_300_K_cm³_per_s": 1e-05, "cross_section_cm²": {"150 K": 2.2e-12, "450 K": 7e-13}, "its_activation_energy_near_300_K_eV": -0.03}}, "agreement_between_methods": {"the_level_lies": {"in the gap's lower half": "HSE06, DD-r²SCAN, HISS and r²SCAN"}, "the_lower_barrier_on_the_curves_is": {"the hole's": "HSE06, DD-r²SCAN, HISS and r²SCAN"}, "the_electron's_capture_is": {"inverted": "HSE06, DD-r²SCAN, HISS and r²SCAN"}, "the_hole's_capture_is": {"inverted": "HSE06, DD-r²SCAN, HISS and r²SCAN"}, "range_of_λ_among_the_hybrids_as_percent_of_its_mean": 32}, "atoms_in_HSE06": {"orbital_that_takes_the_carrier": "By Löwdin's projections at x = 0.5 and one k-point, which can make like atoms differ, it has 47% on C7 (mostly p), 6% on C2 (mostly p), 5% on C8 (mostly p) and 5% on C9 (mostly p), and 6% on the half of the atoms that is furthest from the defect.", "bonds_and_near_distances_that_change_most_Å_from_0_to_-1": ["C7–Be1 2.273 → 1.865", "C3–Be1 1.890 → 2.055", "C1–Be1 1.805 → 1.867", "C2–Be1 1.809 → 1.865", "C3–V1 1.849 → 1.817", "C6–V1 1.962 → 1.987"], "columns": "atom | place at x = 0, in Å from the defect's middle | move to x = 1, in Å | moments at x = 0 and 1, in μB | Bader charges likewise", "nearest_atoms": ["Be1 | 0.76 0.32 -1.19 | 0.00 0.22 -0.13 | 0.06 0.00 | 1.65 1.66", "V1 | -0.76 -0.32 1.19 | 0.01 0.00 -0.03 | 0.02 0.00 | 1.74 1.73", "C1 | -0.78 -0.34 -1.86 | -0.01 -0.01 0.00 | 0.03 0.00 | -2.88 -2.88", "C2 | 2.30 -0.33 -1.86 | 0.00 -0.01 0.00 | 0.04 0.00 | -2.86 -2.88", "C3 | 0.79 0.56 0.69 | -0.01 0.00 0.05 | 0.01 0.00 | -2.32 -2.23", "C4 | -2.35 0.58 0.64 | 0.00 0.01 -0.01 | 0.00 0.00 | -2.47 -2.50", "C5 | -0.76 -2.17 0.64 | 0.01 -0.01 0.00 | 0.00 0.00 | -2.47 -2.50", "C6 | -0.77 -0.34 3.15 | 0.00 0.00 0.00 | 0.00 0.00 | -2.48 -2.51", "C7 | 0.77 2.48 -1.92 | 0.00 -0.14 0.06 | 0.46 0.00 | -2.35 -2.87", "Si1 | 0.77 2.32 -3.78 | 0.00 0.01 0.07 | 0.04 0.00 | 2.87 2.86", "C8 | -0.78 5.00 -1.88 | 0.00 -0.01 0.00 | 0.04 0.00 | -2.83 -2.86", "C9 | 2.31 5.00 -1.87 | 0.00 0.00 0.00 | 0.04 0.00 | -2.83 -2.86"]}, "curves_in_HSE06": {"columns": "x | Q in u½Å | the cell's energy in eV above its own minimum, of Be_Si–V_Si(0) | of Be_Si–V_Si(-1). Brackets mark a point that the curve leaves out, as one charge's electrons are changing their state there or before it, and a dash one that wasn't obtained.", "points": ["-2.26 | -2.68 | 2.594 | 5.221", "-1.68 | -1.99 | 1.405 | 3.713", "-0.56 | -0.67 | 0.149 | 1.469", "0.00 | 0.00 | 0.000 | 0.675", "0.25 | 0.30 | 0.028 | 0.404", "0.50 | 0.59 | 0.110 | 0.193", "0.75 | 0.89 | 0.238 | 0.052", "1.00 | 1.19 | (0.388) | 0.000", "1.42 | 1.68 | (0.551) | 0.191", "1.72 | 2.04 | – | 0.653", "2.00 | 2.37 | – | 1.460", "2.25 | 2.67 | – | 2.672"]}, "host_crystal": {"primitive_cell_Å": ["3.0779 0.0000 0.0000", "-1.5390 2.6655 0.0000", "0.0000 0.0000 10.0772"], "supercell_matrix": [[0, 4, 0], [2, -1, -1], [-5, -2, 0]], "nearest_image_Å": 12.3, "means_over_directions_in_r²SCAN": {"optical_permittivity": 6.64, "static_permittivity": 10.0, "mean_longitudinal_optical_phonon_meV": 121}, "masses_of_one_band_and_valley_in_HSE06": {"electron": {"density_of_states": 0.35, "harmonic_mean": 0.34}, "hole": {"density_of_states": 1.6, "harmonic_mean": 0.68}}}, "notes_on_the_results": {"notes_with_values_in_HSE06_unless_they_name_another_method": ["In HSE06 and DD-r²SCAN the carrier changes its orbital on the defect between the minima. The curves keep to one orbital, so barriers beyond that change are less sure.", "In HISS the curves leave out one or more points at or between the minima, from where the energy or slope breaks from their trend, so barriers beyond that are less sure."]}, "run_times": ["HSE06 relaxation and search for lower electronic states in our DFT code, 3 runs (160 atoms): 22 to 29 s each on one H100.", "HSE06 in our DFT code: both charges' relaxations, the points of both curves, and the searches for lower electronic states (160 atoms): 165 s on one H100.", "HSE06 relaxation of the perfect supercell, and band edges in the primitive cell, in our DFT code (160 atoms): 12 s on one H200.", "HSE06 electron–phonon couplings with the band edges in our DFT code (160 atoms): 120 s on one H100.", "DD-r²SCAN in our DFT code: both charges' relaxations, the points of both curves, and the searches for lower electronic states (160 atoms): 253 s on one H100.", "DD-r²SCAN relaxation of the perfect supercell, and band edges in the primitive cell, in our DFT code (160 atoms): 15 s on one H100.", "HISS in our DFT code: both charges' relaxations, the points of both curves, and the searches for lower electronic states (160 atoms): 244 s on one H100.", "HISS relaxation of the perfect supercell, and band edges in the primitive cell, in our DFT code (160 atoms): 33 s on one H200.", "r²SCAN in our DFT code: both charges' relaxations, the points of both curves, and the searches for lower electronic states (160 atoms): 938 s on 32 vCPUs (AMD EPYC 9755).", "r²SCAN relaxation of the perfect supercell, and band edges in the primitive cell, in our DFT code (160 atoms): 17 s on 32 vCPUs (AMD EPYC)."]}